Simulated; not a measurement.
{"formula": "Fe2GeO4", "space_group": "I4_1/a", "property": "magnetic ground state among collinear orders", "method": {"name": "r²SCAN+U (U = 2.5 eV on Fe)", "program": "dft", "known_error": "On oxides and halides with a U in our tests, it told rightly whether a magnet has a net moment or is an antiferromagnet in 158 of 184, missed measured ordered moments by 0.3 μB on average, and gave an order to 10 of 11 that really have none."}, "notes": ["The moments are spins alone, and a site's is that within a sphere whose radius is about 0.4 of its atom's shortest bond.", "In our tests on oxides, the gap in r²SCAN with a U missed measured ones by 0.5 eV on average, and was about as often too wide as too narrow.", "With a U, an order of the d orbitals can distort a crystal far more than it really does."], "caution": "Some of these results are doubtful; see the notes after them.", "values": {"magnetic_order": "antiferromagnetic", "kind_of_order_is_decided_in_this_method": true, "net_moment_μB_per_formula_unit": 0.0, "site_moments_μB": {"Fe": [3.47, -3.47], "O": [0.09, -0.09, 0.03, -0.03]}, "list_of_orders": [{"order": "the ground state's order (spins opposed in 1/3 of the Fe–Fe pairs at 2.98 Å, all at 5.96 Å and half at 5.97 Å)", "energy_meV_per_magnetic_atom": -2.7}, {"order": "spins opposed in 2/3 of the Fe–Fe pairs at 2.98 Å, none at 5.96 Å and all at 5.97 Å", "energy_meV_per_magnetic_atom": -1.5}, {"order": "parallel spins", "energy_meV_per_magnetic_atom": 0}, {"order": "spins opposed in 2/3 of the Fe–Fe pairs at 2.98 Å, all at 5.96 Å and half at 5.97 Å", "energy_meV_per_magnetic_atom": 1.3}]}, "structure": {"origin_choice": 2, "cell": {"a": 5.952, "c": 8.469}, "sites": [["Fe", "8c", 0, 0, 0], ["Ge", "4b", 0, 0.25, 0.625], ["O", "16f", 0.0054, 0.0062, 0.7462]], "relaxed_in": "r²SCAN+U (U = 2.5 eV on Fe)", "starting_structure": "a measured one from the Crystallography Open Database"}, "measured": ["The measured magnetic order is antiferromagnetic, an incommensurate amplitude wave, k near (2/3, 2/3, 0), at 2 K, by neutron diffraction, on a powder (Perversi et al., Communications Physics, 2018).", "The measured ordered moment of its Fe atoms is 4.05 μB, the largest amplitude of a modulated moment, at 1.8 K, by neutron diffraction, on a powder (Perversi et al., Communications Physics, 2018).", "Another published value of the ordered moment of its Fe atoms is 3 ± 0.1 μB, in a non-coplanar order with six propagation vectors, by neutron diffraction, on a single crystal (Chaix et al., arXiv:2504.21142, 2025).", "A real order can be non-collinear, or repeat over a longer distance than any of the few arrangements that are calculated.", "An ordered moment that is measured by neutrons includes the orbital part, and in an antiferromagnet is lowered by zero-point fluctuations of the spins, while a calculated one is the spin within a sphere."], "ground_state": {"method": "r²SCAN+U", "program": "dft", "energy_above_hull_meV_per_atom": 0}, "notes_on_the_results": {"notes": ["By their coarse meshes of k-points, the list's energies can be several meV off.", "The crystal's structure is within 0.1 Å of space group Fd-3m.", "The crystal's relaxation began in space group Fd-3m with 14 atoms in the primitive cell, and didn't keep that symmetry.", "Learned potentials relaxed some other structures of this formula and put them higher, and DFT didn't calculate them, so one may still be lower.", "The lowest calculated mixture of competing phases rests on the fitted energy of Fe, with which that metal's compounds are usually off by 0.1 eV for each of its atoms, and seldom by over 0.3. Alloys and other metal-rich compounds of Fe are left out in r²SCAN+U, and one of them might lower the mixture.", "Spins are opposed in 1/3 of the Fe–Fe pairs at 2.98 Å. The spins form (1 −1 0) layers 2.1 Å apart, two up and two down. In the usual cubic axes of the undistorted crystal, they are (100) layers.", "This is the lowest state found from nine collinear starts. The list's distances and energies, per Fe, are from rougher runs with fewer k-points, on the structure relaxed from parallel spins. With the two compared states relaxed and with the full k-points, this state lies 2.8 meV per Fe below parallel spins. The list leaves out further states, from +1.4 up.", "The electrons with a U may settle in several states, and this is the lowest that a search found in this cell. The orbitals with a U have less symmetry than the starting structure, and the atoms were free to follow."]}}